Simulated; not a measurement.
{"formula": "TiSn3O8", "space_group": "Immm", "property": "point defect", "of": {"defect": "F on O's site", "site": ["O", "8m", 0.2392, 0, 0.1906]}, "method": {"name": "r²SCAN supercell at one k-point, searched from several starting structures in PBEsol, corrected for its size, and set against HSE06's band edges, with the energies of the states that are stable or nearly so from a larger supercell of 252 atoms", "program": "VASP 6.6.1, with our DFT code for the band edges and the permittivity, and pydefect 0.10.1 for the correction", "known_error": "Twenty donors' levels were 0.15 eV from measured ones on average, but the seven deeper than 0.1 eV were 0.4 off and the worst 1.4; formation energies were 0.5 eV off for Schottky and Frenkel pairs, nearly all in halides, and a like calculation of neutral oxygen vacancies was 0.8 eV off; those tests had no larger supercell."}, "notes": ["Only the nearest neighbours are listed, so longer bonds may be left out. An element's sites are numbered in the order in which the structure lists them. In such a compound of Ti, HSE06's gap may be too wide as well as too narrow, and the levels' depths err with it. The edges' error also passes into the formation energies of charged states, and of those with a shallow or localised carrier.", "The remaining notes are on the crystal's structure and ground state.", "The gap in r²SCAN is typically 20 to 30% too narrow, by our tests."], "caution": "Some of these results are doubtful; see the notes after them.", "structure": {"cell": {"a": 6.291, "b": 6.669, "c": 6.681}, "sites": [["Ti", "2a", 0, 0, 0], ["Sn", "2b", 0, 0.5, 0.5], ["Sn", "4f", 0.2492, 0.5, 0], ["O", "4g", 0, 0.2997, 0], ["O", "4h", 0, 0.1964, 0.5], ["O", "8m", 0.2392, 0, 0.1906]], "relaxed_in": "r²SCAN", "starting_structure": "an ordered model of a disordered alloy, made by putting other elements into a structure from the Materials Project or the Crystallography Open Database and relaxing it with the learned potential PET-OMat"}, "values": {"host_band_gap_eV": 3.76, "stable_charges": [1, 0], "further_charges_may_be_stable": true, "transition_levels": [{"charges": "+1/0", "above_valence_band_eV": 3.04, "below_conduction_band_eV": 0.72, "kind": "electron localised at the defect"}], "formation_energy_with_fermi_level_at_valence_band_top_eV": {"+1": -2.65, "0": 0.4}, "formation_energy_with_fermi_level_in_mid_gap_eV": -0.77, "growth_for_these_energies": {"favours_the_defect": "most", "chemical_potentials_from_elements_at_0_K_eV": {"F": -3.56, "O": -2.76}, "in_equilibrium_with": ["the phases into which the crystal would decompose, in its place", "solid TiO₂ from the Materials Project", "solid Sn₄OF₆ from the Materials Project", "solid TiSn₆F₁₆ from the Materials Project"]}, "unpaired_electrons": {"+1": 0, "0": 1}, "capture_of_a_carrier": {"charge_before": 0, "captures": "hole", "zero_phonon_line_eV": 3.04, "relaxation_energy_eV": 0.8, "mean_phonon_energy_meV": 76, "huang_rhys_factor": 10.4, "classical_barrier_to_nonradiative_capture_eV": 1.58, "emission_peak_if_radiative_eV": 2.25, "emission_width_at_300_K_eV": 0.61}}, "ground_state": {"method": "r²SCAN", "program": "our DFT code", "energy_above_hull_meV_per_atom": 28, "magnetic_order": "none"}, "notes_on_the_results": {"notes": ["Charges from +1 to −1 were calculated, in a supercell of 96 atoms whose images lie 11.3 Å apart. There, at one mean-value k-point, away from Γ, VASP relaxed 25 defect structures with PBEsol, and then, with r²SCAN, the best at each charge that the defect held. A relaxation stops, often at its first step in the second functional, once it is predicted to gain under 4 meV more in the first or 8 meV in the second, and that gain is counted. One that runs out of steps may have up to 50 meV left. The size correction (after Kumagai and Oba) uses a static permittivity of 19 to 23 by axis. Each of three sites of O had its own search through the charges. The numbers here are for the site O3, on which the defect costs least in r²SCAN, to within 0.05 eV, at a charge of 0.", "Aligned by the mean electrostatic potential, HSE06's valence-band top lies 0.83 eV below r²SCAN's, and its conduction-band bottom 0.48 eV above r²SCAN's, whose gap is 2.46 eV with the supercell's settings. These values leave out spin–orbit coupling, which hardly changes the ground state's gap. Unless it is said below, a deep level stays put while those edges move, so its depth changes by that edge's shift.", "With r²SCAN, VASP also relaxed the states that are stable or nearly so in a larger supercell, of 252 atoms whose images lie 14.8 Å apart, and corrected them likewise. That changed their energies by −0.02 eV at +1 and −0.02 eV at 0 with the electron trapped. The results include those changes, while the structures, the relaxation that follows a capture and any other state's energy are the first cell's. Counting from the valence-band top, the first cell alone gave (+1/0) at 3.03 eV.", "At the level (+1/0) the electron is localised on a single Ti (one with 1 F and 5 O neighbours). Its energy is taken from the orbital that it fills, in the distorted cell with that orbital empty, since r²SCAN would spread it out, and moves with the conduction-band bottom from r²SCAN to HSE06. It isn't known whether the defect can turn negative, since no starting structure put a second electron into the first one's distortion.", "At a charge of +1, it has 2 Sn at 2.17 Å, 1 Ti at 2.20 Å and 1 O at 2.53 Å, where O had 1 Ti at 1.97 Å, 2 Sn at 2.07 Å and 1 O at 2.55 Å. At a charge of 0 the defect has the localised electron. 88% of its orbital is on one Ti. The Ti's 5 bonds to O, of 1.84 to 1.98 Å, lengthen by between 0.03 and 0.12 Å, and its bond to F, of 2.20 Å, shortens by 0.03 Å.", "These energies put the crystal 28 meV per atom above its competing phases of other formulas, which is within the functional's error, so it is taken as level with them, which narrows the chemical potentials' range or fixes them.", "At a charge of 0 the defect can capture a hole from the valence-band top, which frees 3.04 eV. The atoms then move, by 1.4 amu^½ Å in mass-weighted distance, and give 0.80 eV to phonons, so the emission peaks at 2.25 eV. Of that relaxation, 0.28 eV is the correction for the cell's size, mostly for the ions' polarisation beyond it. The motion and its forces are only those within the cell. By the forces that set off that motion, the phonons' mean energy is 76 meV, and so the Huang–Rhys factor is 10. That makes the band 0.58 eV wide at half its height in the cold, and 0.61 eV at 300 K. The two states' parabolas cross 1.6 eV up, which is the classical barrier to capture without light. Any error in HSE06's gap passes into these energies. Stiff modes rule the phonons' mean energy, so the Huang–Rhys factor is a lower bound. The hole is taken from its band's edge, though by this method it first traps itself in this crystal, by 0.26 eV, which would lower the zero-phonon line by as much. In our tests in GaN, this method's emission peaks were 0.15 to 0.9 eV too low.", "At a charge of −1 the extra electrons spread widely from each of the search's usual starting structures that settled in PBEsol, whose conduction band lies too low. A DX centre isn't ruled out.", "The levels on the other sites are only for information, and are from r²SCAN's energies in the first supercell, counted from HSE06's valence-band top. On O1 it costs 0.09 eV more in mid-gap, and has (+1/0) at 3.20 eV. On O2 it costs 0.36 eV more in mid-gap, and has (+1/0) at 3.25 eV.", "By this method an electron also traps itself in the perfect crystal, by 0.31 eV, so no more than the rest of its depth binds it to the defect.", "F₂ and O₂ are taken as no richer than at 1000 K and 1 bar, and all else is at 0 K. With the Fermi level less than 2.65 eV above the valence-band top its energy is below zero, so it would form until it had pushed the Fermi level back."]}, "run_times": {"this_property": ["Our DFT code, r²SCAN single point (12 atoms, 4×4×4 k-mesh): 6 s on 4 vCPUs (Intel Xeon Platinum 8375C).", "Our DFT code, HSE06 single point with band energies (12 atoms, 4×4×4 k-mesh, bands at 1 k-point): 25 s on 16 vCPUs (Intel Xeon).", "Our DFT code, r²SCAN single point with band energies (12 atoms, 5×5×5 k-mesh, bands at 4 k-points): 8 s on 4 vCPUs (Intel Xeon 6975P-C).", "Our DFT code, r²SCAN DFPT Γ-point phonons, permittivity and Born charges with their ground state (12 atoms, 108 k-points, further k-points of its own for the field's response): 29 s on 16 vCPUs (Intel Xeon).", "pydefect, finite-size charge corrections, 40 runs: 2 to 5 s each on 4 vCPUs (AMD EPYC), summing to 91 s.", "Its runs, timed or not, include those on the perfect crystal, and any on an element, but not those behind its hull of competing phases."]}}